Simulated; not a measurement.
{"formula": "FeGa(BO3)2", "space_group": "R-3", "property": "magnetic ground state among collinear orders", "method": {"name": "r²SCAN+U (U = 2.5 eV on Fe)", "program": "dft", "known_error": "On oxides and halides with a U in our tests, it told rightly whether a magnet has a net moment or is an antiferromagnet in 158 of 184, missed measured ordered moments by 0.3 μB on average, and gave an order to 10 of 11 that really have none. Its competing phases and elements may have used one too. Put on one zero, their energies agreed within 0.13 meV per atom in nine of ten, but about one magnetic run in fifty ended in another state."}, "notes": ["The moments are spins alone, and a site's is that within a sphere whose radius is about 0.4 of its atom's shortest bond.", "In our tests on oxides, the gap in r²SCAN with a U missed measured ones by 0.5 eV on average, and was about as often too wide as too narrow.", "The nearest spins form triangles, whose three spins can't all be opposed. So a non-collinear order, which this search leaves out, may be lower."], "caution": "Some of these results are doubtful; see the notes after them.", "values": {"magnetic_order": "antiferromagnetic", "kind_of_order_is_decided_in_this_method": true, "net_moment_μB_per_formula_unit": 0.0, "site_moments_μB": {"Fe": [4.09, -4.09], "O": [0.06, -0.06]}, "list_of_orders": [{"order": "the ground state's order (spins opposed in 2/3 of the Fe–Fe pairs at 4.61 Å and 2/3 at 5.48 Å)", "energy_meV_per_magnetic_atom": -4.6}, {"order": "spins opposed in 2/3 of the Fe–Fe pairs at 4.61 Å and 1/3 at 5.48 Å", "energy_meV_per_magnetic_atom": -4.0}, {"order": "spins opposed in none of the Fe–Fe pairs at 4.61 Å and all at 5.48 Å", "energy_meV_per_magnetic_atom": -2.4}, {"order": "parallel spins", "energy_meV_per_magnetic_atom": 0}]}, "structure": {"cell": {"a": 4.605, "c": 14.382}, "sites": [["Fe", "3a", 0, 0, 0], ["Ga", "3b", 0, 0, 0.5], ["B", "6c", 0, 0, 0.248], ["O", "18f", 0.0046, 0.3012, 0.2486]], "relaxed_in": "r²SCAN+U (U = 2.5 eV on Fe)", "starting_structure": "a calculated one from the Alexandria database"}, "ground_state": {"method": "r²SCAN+U", "program": "dft", "energy_above_hull_meV_per_atom": 5}, "notes_on_the_results": {"notes": ["By their coarse meshes of k-points, the list's energies can be several meV off.", "Spins are opposed in 2/3 of the Fe–Fe pairs at 4.61 Å and in 2/3 at 5.48 Å. The spins form alternating (012) layers, 3.5 Å apart.", "This is the lowest state found from five collinear starts. The list's distances and energies, per Fe, are from rougher runs with fewer k-points, on the structure relaxed from parallel spins. With the full k-points, and relaxed only where that promised a gain, this state lies 4.6 meV per Fe below parallel spins. Relaxing this order promised next to no gain, so its structure is the one to which the parallel start relaxed. The list leaves out the state without moments, which lies at +2746."]}}